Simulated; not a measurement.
{"formula": "CaMn3Cl8", "space_group": "R-3m", "property": "lattice thermal conductivity", "of": {"temperature_K": 600}, "method": {"name": "the phonons' Boltzmann equation with three-phonon, four-phonon and isotope scattering but none by spins, and wave-like tunnelling between branches, on forces from r²SCAN+U+rVV10", "program": "The DFT code, phono3py 4.13 and FourPhonon 1.3, with our own scripts for the force constants", "known_error": "In our tests near 300 K, some in PBEsol, crystals that were too anharmonic for this method or had imaginary modes came out at 0.3 to 4 times the measured value."}, "notes": ["The crystal is taken as perfectly ordered, and any mixing of its elements on one kind of site, as in a solid solution, would usually lower the conductivity, and greatly if their masses differ widely.", "The forces are those of the antiferromagnetic state that was calculated, at 0 K. Heat that the spins carry is left out, and so is their scattering of phonons. That scattering would lower the lattice's part, above all where the spins are disordered. In our test at 300 K, MnF₂, MnO and MnTe, and NiO and Fe₂O₃ with a U, came out at 0.7 to 1.4 times their measured conductivities, but Cr₂O₃ at 3.4 times.", "An element's sites are numbered in the order in which the structure lists them.", "Wavevectors q are in the reciprocal axes of the conventional cell.", "The remaining notes are on the crystal's structure and ground state.", "In our tests on five chlorides and bromides, the gap in r²SCAN with a U was up to 1.5 eV too narrow.", "r²SCAN+U+rVV10 can choose the wrong magnetic order, or give one to a crystal that really has none."], "caution": "Some of these results are doubtful; see the notes after them.", "values": {"conductivity_W_per_m_K": null}, "structure": {"cell": {"a": 7.57, "c": 17.396}, "sites": [["Ca", "3a", 0, 0, 0], ["Mn", "9e", 0.5, 0, 0], ["Cl", "6c", 0, 0, 0.2538], ["Cl", "18h", 0.1576, 0.8424, 0.5862]], "relaxed_in": "r²SCAN+U+rVV10 (U = 1.7 eV on Mn)", "starting_structure": "a calculated one from the Alexandria database"}, "ground_state": {"method": "r²SCAN+U+rVV10", "program": "dft", "energy_above_hull_meV_per_atom": 20, "magnetic_order": "antiferromagnetic", "kind_of_order_is_decided_in_this_method": false}, "notes_on_the_results": {"notes": ["The conductivity isn't settled, since in displacements as large as thermal motion's at 600 K the cubic forces are 30.7% of the harmonic ones, and we trust force constants of the lattice at rest only up to 30%. The fitted force constants give no imaginary phonon.", "Its phonons' widths are on average 8.4% of their frequencies, where we trust this perturbation theory only up to 8%. Much of the heat would pass by tunnelling between modes, which this method overestimates in a crystal of weakly bound layers, chains or molecules. The solution itself came to 1.24 W/(m K), as a mean over directions. That and the figures below may be far off, and count as no values. In our tests, crystals that were too anharmonic mostly came out at 0.4 to 0.9 times their measured conductivities, but CuI at 4 times. The force constants were fitted to the forces in 46 randomly displaced supercells, with Born charges found by perturbation theory with PBEsol+U, on the crystal as relaxed in that, with a U of 3.9 eV on Mn.", "By direction, the solution came to 1.63 W/(m K) in the plane of a and b, and 0.47 along c. The lowest isn't settled, since much of it is tunnelling between modes, which this method overestimates across weakly bound layers or chains.", "The heat capacity is 1.70 MJ/(m³ K). In displacements as large as classical thermal motion's, the cubic forces are 31% of the harmonic ones. The strongest bonds set that figure, which says little of a loosely held atom. Over all the modes, most of which carry little heat, the phonons' widths are on average 8.4% of their frequencies. Four-phonon collisions make 20% of the scattering of those that carry the heat.", "Half of the heat is carried by phonons below 45 cm⁻¹, and nine tenths below 105, in a spectrum that reaches 311. Half is carried by free paths of over 7.4 nm, in modes that hold 1.7% of the heat capacity. Half is carried by phonons that are faster than 2.3 km/s, and half by those that live longer than 2.6 ps. These medians follow whichever modes still carry the heat, so more scattering can raise them.", "By frequency, in steps of 20 cm⁻¹ from zero, the shares of the heat are 14, 31, 21, 10, 12, 5, 2 and 1%, with 5% above 160. By branch, counted from the lowest at each wavevector, the first 6 carry 16, 23, 27, 1, 5 and 7%, and the other 30 together 21%.", "These are the 8 modes with the largest shares of the heat on this mesh of 729 wavevectors, each with its number of equivalent wavevectors, its frequency, speed and lifetime, and their joint share: branch 3 at q = (1/9, 0, 0), ×6, 27 cm⁻¹, 4.6 km/s, 12 ps, 5.3%; branch 3 at q = (1/9, 0, 1/3), ×6, 30 cm⁻¹, 4.1 km/s, 9.6 ps, 3.4%; branch 2 at q = (1/9, 0, 0), ×6, 16 cm⁻¹, 2.7 km/s, 21 ps, 3.3%; branch 3 at q = (0, 1/9, 1/3), ×6, 29 cm⁻¹, 4.0 km/s, 7.9 ps, 2.7%; branch 2 at q = (0, 1/9, 1/3), ×6, 19 cm⁻¹, 2.5 km/s, 14 ps, 1.8%; branch 3 at q = (1/9, 1/9, 1/3), ×12, 47 cm⁻¹, 4.2 km/s, 3.0 ps, 1.8%; branch 2 at q = (1/9, 1/9, 1/3), ×12, 29 cm⁻¹, 2.6 km/s, 6.4 ps, 1.5%; branch 2 at q = (1/9, 0, 1/3), ×6, 17 cm⁻¹, 2.4 km/s, 12 ps, 1.4%. The modes nearest Γ also stand for the longer waves that the mesh misses, so their shares, and those of the lowest frequencies, depend on the mesh. The four-phonon rates are sampled at random, so the lifetime and share of a mode that is scattered mostly that way can be far off.", "It would be 24% higher without four-phonon scattering, the same with one isotope of each element, and 2% lower by relaxation times, which treat every collision as resisting the flow. Tunnelling between modes gives 26% of it, or 0.32 W/(m K), which is left out of the shares of the heat above. Our own correction for the longest sound waves, which phono3py's mesh samples poorly, gives 7% of the conductivity. In grains of 100 nm, whose walls scatter every phonon, it is 1.12 W/(m K), or 90% as much. That includes 0.32 W/(m K) of tunnelling, which was calculated again with the walls' scattering added to the modes' widths. Of the heat in those grains, tunnelling aside, half is carried below 50 cm⁻¹ and nine tenths below 114, and the lowest three branches carry 62%. Tunnelling isn't calculated again for the mean values without four-phonon scattering and with one isotope of each element, but is held at 0.32 W/(m K).", "By the fitted force constants, the lowest optical mode at Γ is 64 cm⁻¹, with 45% of its kinetic energy on Ca, 42% on Cl (36% on Cl2) and 13% on Mn; and the lowest mode of the waves that double the cell, at q = (0, 0, 3/2), is 28 cm⁻¹, moving the atoms mostly perpendicular to c, with 56% of its kinetic energy on Cl (41% on Cl2 and 15% on Cl1) and 36% on Mn. Under 40 cm⁻¹ the fit can be off by tens of cm⁻¹, and can hide a weak instability. A mode can be low because its atoms are heavy, so these shares needn't show which atom is held most loosely.", "At 600 K its phonons are strongly damped. Heat then also shifts their frequencies, which is left out, and can change the value by a third or more.", "A separate calculation of its harmonic spectrum, by frozen waves, found no imaginary mode at its own wavevectors.", "The remaining notes are on the crystal's structure and ground state.", "The crystal's relaxation began in space group C2/m with 12 atoms in the primitive cell, and ended within 0.03 Å of the higher symmetry of space group R-3m.", "The magnetic order is undecided, since the lowest states are too close to rank with confidence.", "The gap depends on the order: in r²SCAN+U+rVV10 and on the same k-points, another state, with a net moment of 15.0 μB per formula unit, has a gap that is 0.19 eV narrower."]}, "run_times": {"this_property": ["Drawing of randomly displaced supercells: 2 s on 4 vCPUs (AMD EPYC).", "r²SCAN+U+rVV10 single point, 50 runs (spin-polarised): from 8 s (72 atoms, 1 k-point) to 1.7 min (120 atoms, 2 k-points) on 16 vCPUs, summing to 22 min.", "PBEsol+U single point (24 atoms, 25 k-points, spin-polarised): 15 s on 4 vCPUs (Intel Xeon).", "PBEsol+U relaxation, 3 runs (24 atoms, spin-polarised): from 11 s (25 k-points, 2 steps) to 18 s (25 k-points, 7 steps) on 16 vCPUs, summing to 43 s.", "PBEsol+U single point with band energies, 2 runs (24 atoms, 64 k-points, spin-polarised): 6 s (bands at 3 k-points) and 13 s (bands at 26 k-points) on 16 vCPUs (AMD EPYC).", "PBEsol+U DFPT permittivity and Born charges with their ground state (24 atoms, 25 k-points, further k-points of its own for the field's response, spin-polarised): 35 s on 16 vCPUs (AMD EPYC).", "phono3py and FourPhonon, phonon Boltzmann transport with three-phonon scattering and randomly sampled four-phonon processes, after a fit of force constants to given forces (12 atoms, 729 three-phonon q-points): 3.7 min on 16 vCPUs (AMD EPYC).", "Together these used 7.4 vCPU-hours."]}}